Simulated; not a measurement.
{"formula": "Mo2Te3S", "space_group": "P3m1", "property": "Bader charges", "method": {"name": "r²SCAN+rVV10, with Bader's analysis of the density", "program": "our DFT code", "known_error": "In our tests on over 100 crystals, our DFT code's and VASP's mean charges of an element differed by 0.01 e in the median, and by about 0.3 e at most, in perchlorates, where our DFT code's match a calculation with all the electrons."}, "notes": ["Sites are numbered by element in the order of the structure's list, and are given only where an element's atoms differ by 0.05 e or more.", "A Bader charge is not an oxidation state: in a salt it's usually smaller, and in an alloy it also counts how the atoms share the space.", "Our own script averages the atoms' charges, and gives any maximum of the density on a bond between two like atoms of a non-metal or metalloid to those atoms.", "The values leave out spin–orbit coupling."], "caution": "The crystal's structure or ground state is in some doubt; see the notes after the results.", "structure": {"cell": {"a": 3.444, "c": 13.727}, "sites": [["Mo", "1a", 0, 0, 0], ["Mo", "1b", "1/3", "2/3", 0.4751], ["Te", "1a", 0, 0, 0.3413], ["Te", "1a", 0, 0, 0.6083], ["Te", "1b", "1/3", "2/3", 0.8647], ["S", "1b", "1/3", "2/3", 0.1049]], "relaxed_in": "r²SCAN+rVV10", "starting_structure": "a calculated one from the Open Quantum Materials Database"}, "values": {"mean_charges_e": {"Mo": 0.83, "Te": -0.3, "S": -0.76}, "charges_of_unlike_sites_e": {"Mo1": 1.03, "Mo2": 0.64, "Te1": -0.27, "Te2": -0.35, "Te3": -0.29}, "mean_basin_volumes_Å3": {"Mo": 15.2, "Te": 29.0, "S": 23.5}}, "ground_state": {"method": "r²SCAN+rVV10", "program": "our DFT code", "energy_above_hull_meV_per_atom": 52, "magnetic_order": "none"}, "notes_on_the_results": {"notes": ["The remaining notes are on the crystal's structure and ground state.", "In r²SCAN+rVV10, a gap as narrow as this crystal's is often half the real one, or less."]}, "run_times": {"this_property": ["Our DFT code, r²SCAN+rVV10 single point with Bader charges (6 atoms, 288 k-points): 20 s on 4 vCPUs (Intel Xeon)."]}}